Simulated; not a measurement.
{"step": "SiHF2* → SiF2* + H*", "face": "TaSi₂(10-12)", "about": "Part of a network of reactions for the thermal atomic layer deposition of TaSi2 on itself. The slab was cut from the crystal at rev-vdW-DF2's lattice (a = 4.800, c = 6.586 Å), and is 7.6 Å thick, with its lowest 52% of atoms held and Si outermost. In rev-vdW-DF2 it had the lowest surface energy of 24 endings of 6 low-index faces that aren't polar, each in its smallest cell, at chemical potentials midway between those of the film's equilibria with its two neighbouring solids. In rev-vdW-DF2's tests of this slab with Cl, CO and an adatom, a finer k-mesh than the energies' moved an energy of adsorption by up to 0.009 eV (0.6%), a wider cell (where the site was the same) by 0.01 eV (0.7%), and more held layers by 0.06 eV (3.8%), where the percentages are of those energies' mean size.", "method": "Plane-wave PAW DFT in our DFT code. rev-vdW-DF2 made the structures and vibrations, from starts that learned potentials proposed, and r²SCAN+rVV10, optB88-vdW and RPBE are single points on those structures. optB88-vdW is close kin to rev-vdW-DF2, so their agreement shows little, and RPBE has no dispersion, so it binds large fragments too weakly. A star marks what is adsorbed. Each fragment is alone in its cell on a clean face, where a film that grows is crowded and rough. Energies are electronic, with no zero-point energy unless they say so. The slab is Ta27Si60, with its lowest 45 atoms held, in a cell of 1.53 nm² by 22.5 Å, with a dipole correction. Its k-mesh is 2×2 shifted for structures and 3×3 shifted for energies, which are extrapolated from a Gaussian smearing of 0.2 eV. Each energy had a search for lower electronic states. rev-vdW-DF2's also tested for a magnet, and the other methods have spin only where it found one. Wavenumbers are with the slab held still, so by the reduced mass the stretch of a bond to one of its atoms is too low, by up to about half where that atom is much the lighter. Reactants and products are each at their lowest found, and apart, from runs that aren't among those timed here. Atoms count as bonded within 1.22 times the sum of their covalent radii plus 0.1 Å, and hollows of different stacking aren't told apart.", "search": "The learned potential PET-MAD began 18 scans and 40 guesses with the bonds half made, and refined the lowest, which it also tried at 24 other places. Another learned potential climbed from 32 copies of the lowest tops. DFT tried 4 of the lowest paths, and a lower one may exist. Moves between sites and conformers are taken to be faster than the step. One calculator jumped between all these structures, which is the likely cause of any warning on its trajectory's energy.", "known_errors": ["Against 15 barriers of small molecules on Ru, Rh, Ir and NiAl, derived from measurements (three are those of functionals that match molecular beams, one of them RPBE), the mean absolute error was 0.41 eV (46% of the mean size) in rev-vdW-DF2, 0.50 (55%) in r²SCAN+rVV10, 0.35 (39%) in optB88-vdW and 0.16 (18%) in RPBE. On average rev-vdW-DF2 put the 7 from the gas 0.56 eV (77%) too low, the 5 splittings on the surface 0.29 eV (31%) too low and the 3 recombinations 0.28 eV (22%) too high. In rev-vdW-DF2, 29 differences between them of over 0.2 eV (0.87 on average) were 58% off, and 86% had the right sign. So rev-vdW-DF2 missed our pass mark (0.2 eV and 25%, with differences under 50% off and 85% right in sign). RPBE met it. Trends between faces are barely tested. No measured case had a halogen, a precursor or a large ligand, or was on Mo or a silicide.", "A random 162 steps were searched again on PET-MAD alone, about three times as hard and from another seed. In rev-vdW-DF2 its top was over 0.1 eV lower (about 14% of a typical barrier) in 24, and that much higher in 11. Only 10 of the lower ones were converged saddles that lead to the products, and those were at most 0.5 eV lower.", "As a test of the program alone, VASP made r²SCAN+rVV10 single points on the same structures for 1099 steps of smaller fragments without spin. Its barriers differed from our DFT code's by a mean 0.004 eV (0.6% of their mean size), and by at most 0.03."], "outcome": "The top is a saddle that was converged on DFT's forces, with a negative curvature along its mode. DFT relaxations from its two sides gave the structures before and after it. Those could stop at 0.05 eV/Å, so either may be a shelf and no true minimum.", "top_above_the_reactants_eV": {"rev-vdW-DF2": 0.34, "r²SCAN+rVV10": 0.3, "optB88-vdW": 0.33, "RPBE": 0.3, "range": "0.04 eV, 13% of their mean size (0.04 eV without RPBE)"}, "reaction_energy_eV": {"rev-vdW-DF2": -0.05, "r²SCAN+rVV10": -0.1, "optB88-vdW": -0.07, "RPBE": -0.1, "range": "0.05 eV, of values near zero (0.05 eV without RPBE)", "signs": "agree"}, "rates": {"about": "By transition-state theory, at kT/h over the highest in free energy of the top and the two sides, with no tunnelling, diffusion or count of equivalent paths. Where two fragments meet, a constant is per site, and is to be multiplied by both coverages. The adsorbate's atoms vibrate harmonically on a rigid slab, with imaginary modes and those under 50 cm⁻¹ raised to that, which understates the entropy of what is loosely bound.", "°C": [200, 300, 400], "forward": {"rev-vdW-DF2_zero_point_change_to_the_top_eV": -0.08, "rev-vdW-DF2_prefactor_over_the_top_at_300_°C_per_s": "1.1e+13", "log10_rate_constant_per_s": {"rev-vdW-DF2": [10.2, 10.8, 11.1], "r²SCAN+rVV10": [10.7, 11.2, 11.5], "optB88-vdW": [10.3, 10.8, 11.2], "RPBE": [10.7, 11.2, 11.5], "range": [0.5, 0.4, 0.4], "range_without_RPBE": [0.5, 0.4, 0.4]}}, "backward": {"rev-vdW-DF2_zero_point_change_to_the_top_eV": -0.05, "rev-vdW-DF2_prefactor_over_the_top_at_300_°C_per_s": "3.0e+12", "log10_rate_constant_per_s": {"rev-vdW-DF2": [8.7, 9.4, 9.9], "r²SCAN+rVV10": [8.8, 9.4, 9.9], "optB88-vdW": [8.6, 9.3, 9.9], "RPBE": [8.7, 9.4, 9.9], "range": [0.2, 0.1, 0.0], "range_without_RPBE": [0.2, 0.1, 0.0]}}}, "in_rev-vdW-DF2": {"apart": {"SiHF2*": "Si to 1 Si and 2 Ta; H to 1 Ta", "SiF2*": "Si to 1 Si and 1 Ta", "H*": "H to 1 Si and 1 Ta"}, "along_the_path": {"before": {"eV_against_the_top_on_the_structures_mesh": -0.08, "parting_Si2–H3_Å": 1.64, "bonded": "Si to 1 Si and 1 Ta; H to 1 Ta"}, "top": {"eV_against_the_top_on_the_structures_mesh": 0.0, "parting_Si2–H3_Å": 2.03, "bonded": "Si to 1 Si and 1 Ta; H to 1 Si and 1 Ta"}, "after": {"eV_against_the_top_on_the_structures_mesh": -0.01, "parting_Si2–H3_Å": 2.27, "bonded": "Si to 1 Si and 1 Ta; H to 1 Si and 1 Ta"}}, "at_the_top": {"bonds_to_the_slab_Å": {"Si2–Si(s)": [2.34], "Si2–Ta(s)": [2.62], "H3–Si(s)": [1.86], "H3–Ta(s)": [1.92]}, "own_bonds_Å": {"F1–Si2": 1.61, "Si2–F4": 1.61}, "bader_charge_e": -0.53, "bader_charges_e": {"F1": -0.86, "Si2": 1.59, "H3": -0.41, "F4": -0.86}, "work_function_eV": {"clean": 4.94, "with_it": 5.12}, "d_band_centre_of_the_bonded_atoms_when_clean_eV": 0.61, "largest_move_of_a_slab_atom_Å": 0.2, "wavenumbers_cm-1": "218i 50 106 131 181 217 272 361 523 807 844 1411", "structure_Å": "F1 0.00 0.00 2.10; Si2 0.64 -1.20 1.23; H3 1.77 0.29 0.42; F4 1.28 -2.13 2.38; Ta(s) 1.70 -0.81 -1.14; Si(s) -0.91 -1.97 -0.34; Si(s) 2.57 1.70 -0.49"}}, "run_times": ["a search for a fragment's poses with the learned potential PET-MAD (91 atoms): 202 s on 16 vCPUs (AMD EPYC).", "a search for a step's saddles with the learned potential PET-MAD (91 atoms): 508 s on 16 vCPUs (AMD EPYC).", "rev-vdW-DF2 search for a saddle and its ends in our DFT code, with the learned potential PET-MAD choosing the steps, 2 runs (91 atoms): 226 to 671 s each on 16 vCPUs (AMD EPYC).", "rev-vdW-DF2 relaxation of a slab in our DFT code (87 atoms): 36 s on 16 vCPUs (AMD EPYC).", "rev-vdW-DF2 single point on a slab in our DFT code, with a search for lower electronic states, 3 runs (87 to 91 atoms): 24 to 300 s each on 16 vCPUs (AMD EPYC).", "r²SCAN+rVV10 single point on a slab in our DFT code, with a search for lower electronic states, 2 runs (87 to 91 atoms): 109 to 152 s each on 16 vCPUs (AMD EPYC).", "optB88-vdW single point on a slab in our DFT code, with a search for lower electronic states, 2 runs (87 to 91 atoms): 45 to 51 s each on 16 vCPUs (AMD EPYC).", "RPBE single point on a slab in our DFT code, with a search for lower electronic states, 2 runs (87 to 91 atoms): 39 to 42 s each on 16 vCPUs (AMD EPYC).", "searches for saddles and their ends with a learned potential, and not DFT (91 atoms): 26 s on one shared H100.", "rev-vdW-DF2 force constants of an adsorbate by finite differences in our DFT code (91 atoms): 304 s on 16 vCPUs (AMD EPYC)."]}